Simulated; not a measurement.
{"formula": "NiGe4", "space_group": "P4/mmm", "property": "optical response and colour of a metal", "method": {"name": "r²SCAN+rVV10", "program": "dft", "known_error": "In our tests on 21 metals, its reflectance near 633 nm missed the measured one by 4 percentage points in the median, but by 19 to 28 in copper, TiN and AuAl₂, and in an earlier test by 38 in VN."}, "notes": ["The spectrum is that of independent particles, without local fields or spin–orbit coupling. The free electrons' damping isn't calculated, but taken as 0.1 eV. The transitions between bands are smeared by 0.1 eV, and their lifetimes, which would smooth peaks and dips, are left out.", "A reflectance is a flat surface's at normal incidence, and the colour is that of its mirror reflection in daylight. They and ε are means over polarisations. The film is free-standing and has that mean ε, and the sunlight is AM1.5G. The sphere is far smaller than the wavelength, and a value for a range is a mean over photon energy.", "The lowest plasmon is taken as the first energy at which ε₁ rises through zero with an ε₂ under 2, or under 5 if that zero is sharp. The strongest peak of energy loss can lie far higher. Over 8 eV ε₁ often grazes zero, so the plasmon can be many eV wide, and another zero could have counted. Its energy hasn't been tested against measurement."], "caution": "The crystal's structure or ground state is in some doubt; see the notes after the results.", "structure": {"cell": {"a": 3.936, "c": 5.459}, "sites": [["Ni", "1a", 0, 0, 0], ["Ge", "4i", 0, 0.5, 0.2665]], "relaxed_in": "r²SCAN+rVV10", "starting_structure": "a guess, made by putting other elements into a structure that a learned potential had relaxed, and scaling its cell"}, "values": {"unscreened_plasma_energy_of_free_electrons_eV": 7.44, "least_unscreened_plasma_energy_over_polarisations_eV": 6.94, "polarisation_of_plasmon_and_onset": "none, as they are those of the mean ε", "lowest_plasmon_eV": 17.5, "interband_onset_eV": null, "reflectance_percent": {"450 nm": 63, "550 nm": 68, "633 nm": 65, "650 nm": 66}, "permittivity_at_633_nm": {"ε1": -8.8, "ε2": 28}, "interband_ε2": {"0.5 eV": 41, "0.75 eV": 49, "1 eV": 47, "1.25 eV": 37, "1.5 eV": 39, "2 eV": 28, "3 eV": 19, "5 eV": 8.1}, "plasmonic_quality_−ε1/ε2_at_633_nm": 0.31, "colour_CIELAB": {"L*": 85, "a*": -3, "b*": 2, "C*": 4}, "sunlight_absorbed_by_an_opaque_piece_percent": 28, "daylight_through_a_10_nm_film_percent": 14, "width_of_hyperbolic_range_eV": 0.0, "absorption_of_a_small_sphere_in_water_um2_per_um3": {"400 to 700 nm": 11, "700 to 1350 nm": 3.1}, "mean_interband_ε2_from_800_to_2500_nm": 43}, "ground_state": {"method": "r²SCAN+rVV10", "program": "dft", "energy_above_hull_meV_per_atom": 186, "magnetic_order": "none"}, "notes_on_the_results": {"notes": ["The free electrons' plasma energy is 7.44 eV (7.7 across c and 6.9 along c). With the transitions between bands, the lowest plasmon lies at 17.50 eV, where the mean ε₁ rises through zero and ε₂, with the free electrons' part, is 0.29.", "Up to 8 eV, the mean ε₂ of the transitions between bands has a local peak of 53 at 0.8 eV. It is already over 1 at 0.3 eV, the lowest energy that is looked at, so no onset is given. A clear window, in which it stays under 1 just above the plasmon, is looked for only where the plasmon lies under 5 eV.", "The absorption of a small sphere of it in water has no strong, clear peak between 0.5 and 5 eV, but rises to 52 μm² per μm³ by 5 eV. The sphere's plasmon needs ε₁ near −3.5 and a small ε₂.", "The remaining notes are on the crystal's structure and ground state.", "The crystal's relaxation moved far from the starting structure.", "The crystal's relaxation began in space group P4/nbm with 10 atoms in the primitive cell, and ended within 0.03 Å of the higher symmetry of space group P4/mmm."]}, "run_times": {"this_property": ["r²SCAN+rVV10 single point with independent-particle optics (5 atoms, 720 k-points, 31 empty bands): 11 min on 4 vCPUs (AMD EPYC)."]}}